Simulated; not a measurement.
{"formula": "Rb2SBr6", "space_group": "Fm-3m", "property": "relaxed structure and formation energy", "method": {"name": "r²SCAN+rVV10", "program": "dft"}, "notes": ["A learned potential took the relaxation's first steps, and DFT finished it. No distortion of lower symmetry was looked for, except any that an order of spins or orbitals brings, so the crystal may be unstable against one.", "The hull is built from a list of measured and predicted phases of these elements, in the same method. Most of those were relaxed by a learned potential and then loosely by DFT, which in a few left the potential's cell as it was.", "The formation energy is relative to bcc Rb, orthorhombic S₈ and solid Br₂.", "The gap of a halide in r²SCAN+rVV10 is typically 25 to 35% too narrow, by our tests."], "values": {"formation_energy_eV_per_atom": -0.942, "energy_above_hull_meV_per_atom": 3, "cohesive_energy_eV_per_atom": 2.46, "band_gap_eV": 1.47, "gap_is_direct": false, "least_direct_gap_eV": 1.86, "density_g_per_cm3": 4.11, "volume_Å3_per_atom": 30.61, "magnetic_order": "none", "dimensions_of_bonding": 3, "is_polar": false, "nearest_neighbours_Å": {"S–Br": 2.5, "Rb–Br": 3.65}, "neighbours": {"Rb": "12 Br at 3.65 Å [RbBr₁₂ cuboctahedron]", "S": "6 Br at 2.50 Å", "Br": "1 S at 2.50 Å and 4 Rb at 3.65 Å"}, "lowest_mixture_of_other_formulas": [{"formula": "RbBr3", "space_group": "Pnma", "share_of_atoms": 0.889, "formation_energy_eV_per_atom": -1.063, "structure_is_by_analogy": true}, {"formula": "S", "share_of_atoms": 0.111}], "energy_above_that_mixture_meV_per_atom": 3}, "structure": {"cell": {"a": 10.329}, "sites": [["Rb", "8c", 0.25, 0.25, 0.25], ["S", "4a", 0, 0, 0], ["Br", "24e", 0.2422, 0, 0]], "relaxed_in": "r²SCAN+rVV10", "before_relaxation": {"source": "a calculated one, made by putting other elements into a structure from the Materials Project or the Crystallography Open Database and relaxing it with the learned potential PET-OMat", "space_group": "Fm-3m", "cell": {"a": 10.717}, "sites": [["Rb", "8c", 0.25, 0.25, 0.25], ["S", "4a", 0, 0, 0], ["Br", "24e", 0.2353, 0, 0]]}}, "notes_on_the_results": {"notes": ["No other structure of this formula was found to lie lower.", "The relaxed crystal is itself among the listed phases, one built by analogy with a form of Rb₂TeBr₆.", "No moments survive from a start with parallel spins.", "The band gap is indirect, from Γ to L. The least direct gap lies at L."], "on_the_method": {"known_error": "On compounds with a large volume per atom in our tests, it missed measured formation enthalpies by 0.06 eV per atom and volumes by 1.7% on average. Its competing phases and elements may have used any of our builds. Put on one zero, their energies agreed within 0.13 meV per atom in nine of ten, but about one magnetic run in fifty ended in another state."}}, "run_times": {"relaxation_and_ground_state": ["r²SCAN+rVV10 single point, 2 runs (9 atoms): 9 s (3×3×3 k-mesh, spin-polarised) and 9 s (5×5×5 k-mesh) on 4 vCPUs (Intel Xeon).", "r²SCAN+rVV10 relaxation (9 atoms, 3×3×3 k-mesh, 5 steps): 12 s on 4 vCPUs (Intel Xeon).", "r²SCAN+rVV10 single point with band energies, 2 runs (9 atoms, 4×4×4 k-mesh): 9 s (bands at 5 k-points) and 13 s (bands at 21 k-points) on 4 vCPUs (Intel Xeon).", "Together these used 3.5 vCPU-minutes."]}}